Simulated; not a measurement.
{"formula": "InSn4Te5", "space_group": "R-3m", "property": "plasma frequency and Fermi velocity", "method": {"name": "r²SCAN+rVV10", "program": "The DFT code and BoltzTraP2 26.3.1", "known_error": "In our tests on 28 metals, its plasma frequencies missed the measured ones by 13% in the median and were mostly too high, most of all in the magnets Fe and FeSn, at 1.7 and 2.6 times the measured."}, "notes": ["BoltzTraP2 interpolated the bands from 512 irreducible k-points. The sums over the Fermi surface are at 300 K, without spin–orbit coupling. The plasma frequency is Drude's, unscreened. All electrons are taken to have one mean free path λ, which isn't calculated. Correlations that make electrons heavier are left out."], "values": {"plasma_frequency_eV": 3.17, "rms_fermi_velocity_1e5_m_per_s": 6.43, "resistivity_times_mean_free_path_1e-16_ohm_m2": 35.5, "lowest_plasma_frequency_eV": 3.0, "highest_plasma_frequency_eV": 3.49, "resistivity_times_mean_free_path_along_best_axis_1e-16_ohm_m2": 32.4, "resistivity_times_mean_free_path_along_worst_axis_1e-16_ohm_m2": 37.3}, "structure": {"cell": {"a": 4.444, "c": 54.664}, "sites": [["In", "3a", 0, 0, 0], ["Sn", "6c", 0, 0, 0.2003], ["Sn", "6c", 0, 0, 0.3991], ["Te", "3b", 0, 0, 0.5], ["Te", "6c", 0, 0, 0.0999], ["Te", "6c", 0, 0, 0.3002]], "relaxed_in": "r²SCAN+rVV10", "starting_structure": "a calculated one from the Alexandria database"}, "ground_state": {"method": "r²SCAN+rVV10", "program": "dft", "energy_above_hull_meV_per_atom": 17, "magnetic_order": "none"}, "notes_on_the_results": {"notes": ["The plasma frequency is 3.00 eV in the ab plane and 3.49 along c, with a root mean square of 3.17. On their own k-mesh, these sums have 0.29 states per eV and atom at the Fermi level.", "The resistivity times λ is 37.3 × 10⁻¹⁶ Ω m² in the ab plane and 32.4 along c, with a harmonic mean of 35.5."]}, "run_times": {"this_property": ["r²SCAN+rVV10 single point with band energies, 7 runs (10 atoms, 169 k-points): from 7 s (bands at 32 k-points) to 44 s (bands at 512 k-points) on 16 vCPUs (AMD EPYC), summing to 2.9 min.", "BoltzTraP2, band interpolation and Boltzmann transport, 4 runs (10 atoms, 3 bands): from 4 s (32 irreducible k-points) to 7 s (512 irreducible k-points) on 4 vCPUs (AMD EPYC), summing to 20 s.", "Together these used 48 vCPU-minutes."]}}